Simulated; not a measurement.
{"formula": "CsKAuP", "space_group": "P2_1/m", "property": "spin–orbit splittings at the band edges", "method": {"name": "r²SCAN with spin–orbit coupling", "program": "dft", "known_error": "In our tests on 11 semiconductors with no atom heavier than tellurium, r²SCAN's split-off energies were typically 5% under the measured ones (in Carrier and Wei, arXiv:cond-mat/0403409), while its gaps are usually too narrow, and its spin splittings have had only one test against measurement (Sakano et al., arXiv:1205.3005)."}, "notes": ["The bands, and so the gap, were made self-consistent with spin–orbit coupling, with no atom moved.", "The crystal has an inversion, which with time reversal keeps every level twofold, so no band's spins are split.", "Coordinates of k are in the reciprocal axes of the conventional cell."], "caution": "The crystal's structure or ground state is in some doubt; see the notes after the results.", "structure": {"cell": {"a": 6.178, "b": 6.268, "c": 6.696, "beta": 108.69}, "sites": [["Cs", "2e", 0.4474, 0.25, 0.8268], ["K", "2e", 0.8031, 0.25, 0.5079], ["Au", "2a", 0, 0, 0], ["P", "2e", 0.2044, 0.25, 0.2654]], "relaxed_in": "r²SCAN+rVV10", "starting_structure": "a calculated one from the Open Quantum Materials Database"}, "values": {"r²SCAN_gap_without_the_coupling_eV": 1.01, "r²SCAN_gap_with_the_coupling_eV": 0.93, "valence_top_at": "zone-boundary point k = (0, 0, 0.5)", "conduction_bottom_at": "zone-boundary point k = (0, 0, 0.5)", "valence_spin_splitting_meV": 0, "valence_spin_splitting_coefficient_α_eV_Å": 0, "conduction_spin_splitting_meV": 0, "conduction_spin_splitting_coefficient_α_eV_Å": 0}, "ground_state": {"method": "r²SCAN+rVV10", "program": "dft", "energy_above_hull_meV_per_atom": 14, "magnetic_order": "none"}, "notes_on_the_results": {"notes": ["Without the coupling, neither edge is a threefold level that lies clear of the other bands, so no split-off energy is given.", "The remaining notes are on the crystal's structure and ground state.", "At its size, the gap in r²SCAN+rVV10 is typically 20 to 40% too narrow, by our tests, and can be under half the real one."]}, "run_times": {"this_property": ["r²SCAN single point, 2 runs (8 atoms): 9 s (36 k-points) and 9 s (150 k-points) on 4 vCPUs.", "r²SCAN single point with band energies (8 atoms, 36 k-points, bands at 114 k-points): 7 s on 16 vCPUs (Intel Xeon).", "r²SCAN single point with band energies (8 atoms, 36 k-points, bands at 23 k-points): 6 s on 4 vCPUs (AMD EPYC).", "r²SCAN+SOC single point with band energies (8 atoms, 36 k-points, with a search for the band edges over many further k-points): 8 s on 16 vCPUs (Intel Xeon).", "Together these used 5.6 vCPU-minutes."]}}